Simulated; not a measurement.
{"material": "amorphous Al₁O₁.₂₉N₀.₁₄ on monolayer MoS₂", "family": "amorphous insulators on monolayer channels", "design": {"channel": "MoS2", "host": "Al", "guest": null, "share": 0.1, "nitrogen": 0.1}, "what": "one periodic stack of amorphous Al₁O₁.₂₉N₀.₁₄ and monolayer MoS₂, with two interfaces", "formula": "Al57Mo12H8N9O76S24", "method": "A stack is periodic, with one perfect trigonal prismatic sheet of 12 formula units between the two faces of a film of the insulator. The film was melted and quenched alone by the learned potential PET-MAD, with every mass set to 25 u, and four hydrogens on each face, which extra anions balance (two H₂O in an oxide). Restraints kept it within 21 Å, the anions apart, and each hydrogen on an anion near its face. That potential, with D3's dispersion, laid the sheet on the film and set the stack's height. Then r²SCAN+rVV10 relaxed its atoms for up to about eight steps at Γ, and r²SCAN at one other k-point lined up the sheet and the film's middle by the potentials at their atoms. The insulator's edges are medians over 6 cells of the glass alone, which PET-MAD quenched and r²SCAN relaxed. They are from PBE0 with 1/ε∞ of exact exchange, in one snapshot of PET-MAD's zero-point and 300 K vibrations. The sheet is cut from the 2H crystal, as r²SCAN+rVV10 relaxes that. Its edges are the free sheet's in HSE06, each moved as spin–orbit coupling moves r²SCAN's. The code is our DFT code, but for the crystal, the spin–orbit shifts and the glass's ε∞, which are VASP's.", "check_against_measurements": {"summary": "This method failed its check, against 20 barriers for holes by photoemission on MoS₂ and WS₂ of one or more layers. A change of insulator was 1.31 eV off (root mean square), where 0.5 was allowed and predicting no change gives 1.28. The values were 1.0 eV off, and the worst, one each of TiO₂ and ZnO, 2.5 eV. Three changes of channel on silica were 0.95 eV off, against 0.57. Six conduction edges by internal photoemission were from 0.4 eV too low to 1.4 eV too high. These figures are from before hydrogen was tethered to the anions in the melt. The channel's gap, which the barrier for electrons subtracts, is unchecked, as are the density, the permittivity and the bonds.", "properties": {}}, "caveats": ["The barriers rest on the dipoles of the film's faces, which the potential and the assumed amount of hydrogen set, and the standard errors leave that out. The potential feels no long-range field, and nothing keeps a film unpolarised. So a stack's barriers are for the film's middle, between faces whose own can differ by 2 eV. An insulator that is grown on a sheet may meet it quite differently, and its screening of the sheet's gap isn't included.", "A stack has a gap if r²SCAN gives it over 0.3 eV at its one k-point. The others are averaged in, and the mean is unsound if they are the majority.", "By our own rule, a cell is partly crystallised if its cations' strongest Bragg peak is over half a perfect crystal's. Glassy ones have 0.15 to 0.4 of it, and some lie between.", "The hybrid's gaps of these glasses can miss those of real films by about 2 eV either way. Silica's is 9.9 eV against a measured 8.9 (Afanas'ev and Stesmans, 2000).", "The quick quench leaves defects in some films, such as molecules of water, or silicon with under four anions."], "against_photoemission": "This very pair wasn't compared. In the check's Al₂O₃ on monolayer MoS₂, the insulator's conduction edge over the channel's valence edge is 0.31 eV above one group's measured value, and the barrier for holes is 0.61 eV below one group's measured value. In the check's Al₂O₃ on multilayer MoS₂, the barrier for holes is within 0.1 eV of the median of 2 series of measurements (whose values span 0.0 eV). Nitrogen moves the valence edge, and this design may miss by another amount.", "this_stack": {"electron_barrier_ev": 2.016, "hole_barrier_ev": 2.376, "r2scan_gap_at_one_k_point_ev": 1.699}, "mean_of_all_stacks": {"electron_barrier_ev": 2.194, "hole_barrier_ev": 2.197, "percent_with_a_gap": 100.0}, "partly_crystallised": false, "strongest_bragg_peak_of_the_cations": 0.173, "closest_pair_across_without_hydrogen": {"atoms": "S–O", "angstrom": 2.64}, "hydrogens_on_no_anion": 0, "oxygens_with_two_or_more_hydrogens": 0, "quench_ps": 14.7, "structure_from_learned_potential": {"lattice_angstrom": [[11.0, 0.0, 0.0], [-5.5, 9.526, 0.0], [0.0, 0.0, 26.76]], "sites_fractional": [["Mo", 0.1668, 0.6878, 0.0574], ["S", 0.8342, 0.3557, 0.0013], ["S", 0.8369, 0.3599, 0.1175], ["Mo", 0.3339, 0.023, 0.0586], ["S", 0.0012, 0.6896, 0.9999], ["S", 0.0022, 0.6895, 0.1163], ["Mo", 0.1675, 0.1897, 0.0591], ["S", 0.8374, 0.859, 0.0018], ["S", 0.8346, 0.8557, 0.1165], ["Mo", 0.3337, 0.5229, 0.0588], ["S", 0.0007, 0.1902, 0.001], ["S", 0.002, 0.1913, 0.1173], ["Mo", 0.5008, 0.8566, 0.0587], ["S", 0.1678, 0.5214, 0.0002], ["S", 0.1683, 0.5246, 0.1166], ["Mo", 0.5014, 0.3567, 0.0588], ["S", 0.1681, 0.024, 0.0007], ["S", 0.1679, 0.0232, 0.117], ["Mo", 0.6669, 0.6887, 0.0582], ["S", 0.3339, 0.356, 0.001], ["S", 0.3347, 0.3571, 0.1168], ["Mo", 0.8348, 0.0252, 0.0594], ["S", 0.5001, 0.6893, 0.0007], ["S", 0.5012, 0.6898, 0.1167], ["Mo", 0.6678, 0.1917, 0.0606], ["S", 0.3356, 0.8571, 0.9999], ["S", 0.3306, 0.8534, 0.115], ["Mo", 0.8353, 0.5237, 0.0584], ["S", 0.5025, 0.1903, 0.0013], ["S", 0.4987, 0.1897, 0.1177], ["Mo", 0.0035, 0.8563, 0.0586], ["S", 0.668, 0.523, 0.0002], ["S", 0.6691, 0.5241, 0.1162], ["Mo", 0.0022, 0.3575, 0.059], ["S", 0.6683, 0.0278, 0.0029], ["S", 0.6669, 0.0231, 0.118], ["N", 0.7076, 0.3263, 0.7961], ["Al", 0.1172, 0.3851, 0.7913], ["O", 0.215, 0.3056, 0.4383], ["Al", 0.7046, 0.7273, 0.7941], ["O", 0.606, 0.4958, 0.2283], ["O", 0.7256, 0.8486, 0.8413], ["O", 0.455, 0.07, 0.7973], ["O", 0.1507, 0.0606, 0.3808], ["Al", 0.992, 0.8493, 0.6141], ["O", 0.711, 0.7116, 0.5229], ["O", 0.5537, 0.8376, 0.3813], ["O", 0.569, 0.4515, 0.3242], ["Al", 0.2238, 0.6115, 0.3031], ["Al", 0.5089, 0.8077, 0.3163], ["Al", 0.3969, 0.9614, 0.2706], ["O", 0.3545, 0.6791, 0.5365], ["Al", 0.8165, 0.2722, 0.4071], ["Al", 0.4489, 0.5219, 0.3436], ["O", 0.5218, 0.6387, 0.7753], ["O", 0.9918, 0.3306, 0.3821], ["O", 0.2505, 0.9553, 0.2963], ["O", 0.2271, 0.8256, 0.4879], ["O", 0.0657, 0.0058, 0.4707], ["O", 0.3607, 0.7635, 0.6568], ["O", 0.5629, 0.07, 0.8923], ["Al", 0.8515, 0.0315, 0.8093], ["Al", 0.0579, 0.1921, 0.7225], ["Al", 0.7509, 0.9496, 0.5951], ["O", 0.595, 0.2706, 0.6171], ["O", 0.8722, 0.3157, 0.6934], ["O", 0.9612, 0.6513, 0.8054], ["O", 0.2176, 0.2191, 0.54], ["O", 0.7252, 0.0985, 0.6156], ["Al", 0.99, 0.9074, 0.4078], ["O", 0.7658, 0.2474, 0.5273], ["O", 0.7016, 0.5904, 0.8396], ["Al", 0.9877, 0.3906, 0.3173], ["Al", 0.8334, 0.2814, 0.7614], ["O", 0.8321, 0.2555, 0.2977], ["O", 0.2459, 0.5817, 0.4384], ["O", 0.0151, 0.4621, 0.7703], ["N", 0.9655, 0.2071, 0.7805], ["O", 0.9701, 0.7551, 0.4449], ["O", 0.815, 0.547, 0.3766], ["O", 0.5858, 0.7834, 0.5916], ["O", 0.8671, 0.8957, 0.6341], ["O", 0.3711, 0.3324, 0.6293], ["O", 0.8262, 0.8927, 0.4331], ["Al", 0.2362, 0.6765, 0.4901], ["Al", 0.5526, 0.5333, 0.728], ["O", 0.4791, 0.585, 0.6772], ["Al", 0.0925, 0.8582, 0.4941], ["N", 0.1739, 0.3839, 0.7098], ["N", 0.5332, 0.1983, 0.2685], ["Al", 0.5039, 0.3431, 0.2616], ["Al", 0.189, 0.2837, 0.2848], ["Al", 0.0334, 0.775, 0.8556], ["O", 0.128, 0.666, 0.5997], ["O", 0.209, 0.8581, 0.8544], ["O", 0.1267, 0.0836, 0.7199], ["O", 0.5233, 0.3596, 0.7169], ["Al", 0.7534, 0.1197, 0.6805], ["Al", 0.3321, 0.3722, 0.5668], ["Al", 0.8258, 0.1432, 0.4992], ["Al", 0.8266, 0.8834, 0.8997], ["Al", 0.2053, 0.7617, 0.6558], ["O", 0.0878, 0.1067, 0.2866], ["N", 0.0569, 0.6142, 0.6904], ["N", 0.0533, 0.5806, 0.3199], ["Al", 0.0953, 0.6691, 0.7585], ["O", 0.2546, 0.4626, 0.602], ["Al", 0.8642, 0.8851, 0.5026], ["Al", 0.5328, 0.6971, 0.529], ["Al", 0.3091, 0.4372, 0.662], ["O", 0.1453, 0.8912, 0.6513], ["O", 0.0955, 0.5197, 0.5206], ["Al", 0.1244, 0.9892, 0.3169], ["Al", 0.2142, 0.9956, 0.7087], ["O", 0.8282, 0.8934, 0.7602], ["O", 0.3341, 0.322, 0.2429], ["Al", 0.2749, 0.2357, 0.3907], ["Al", 0.1175, 0.1822, 0.4884], ["O", 0.4517, 0.4898, 0.5196], ["Al", 0.6763, 0.9134, 0.4298], ["O", 0.6596, 0.8995, 0.6816], ["O", 0.7168, 0.0708, 0.8284], ["O", 0.56, 0.9898, 0.3052], ["O", 0.9122, 0.7855, 0.8925], ["O", 0.1989, 0.866, 0.7511], ["Al", 0.4254, 0.6775, 0.4136], ["Al", 0.9565, 0.5652, 0.6299], ["Al", 0.4922, 0.4454, 0.4571], ["O", 0.6612, 0.4746, 0.4475], ["Al", 0.9471, 0.6569, 0.3334], ["Al", 0.5347, 0.1921, 0.7449], ["O", 0.9535, 0.0447, 0.8669], ["Al", 0.6304, 0.3978, 0.3834], ["O", 0.1443, 0.4181, 0.2839], ["Al", 0.2089, 0.5776, 0.5744], ["O", 0.8656, 0.6545, 0.6173], ["N", 0.8203, 0.0035, 0.533], ["Al", 0.9072, 0.43, 0.5211], ["O", 0.8496, 0.6573, 0.2768], ["O", 0.2649, 0.6988, 0.7779], ["O", 0.9055, 0.104, 0.6868], ["Al", 0.7758, 0.5191, 0.7965], ["Al", 0.825, 0.6643, 0.5524], ["O", 0.4536, 0.8209, 0.8383], ["O", 0.5778, 0.6849, 0.3034], ["Al", 0.6686, 0.6055, 0.2785], ["O", 0.7469, 0.1012, 0.4378], ["Al", 0.6568, 0.1761, 0.3094], ["O", 0.005, 0.2583, 0.4825], ["O", 0.4834, 0.5539, 0.4094], ["O", 0.6591, 0.1353, 0.7302], ["N", 0.9824, 0.8426, 0.5466], ["O", 0.9828, 0.8316, 0.347], ["Al", 0.8469, 0.5649, 0.4451], ["Al", 0.5122, 0.7579, 0.6533], ["Al", 0.8272, 0.9234, 0.6959], ["Al", 0.0466, 0.4462, 0.7031], ["O", 0.3581, 0.7682, 0.2775], ["O", 0.691, 0.9031, 0.9249], ["O", 0.6717, 0.2593, 0.3719], ["Al", 0.6157, 0.1554, 0.8326], ["N", 0.2633, 0.4777, 0.8311], ["O", 0.3517, 0.6172, 0.348], ["Al", 0.3816, 0.6532, 0.8074], ["O", 0.5396, 0.7786, 0.4689], ["Al", 0.1093, 0.393, 0.4347], ["Al", 0.7267, 0.2506, 0.5917], ["Al", 0.3267, 0.8789, 0.8062], ["O", 0.4449, 0.2971, 0.4132], ["O", 0.8891, 0.4182, 0.4504], ["Al", 0.4719, 0.2661, 0.6572], ["O", 0.7279, 0.6084, 0.7492], ["O", 0.8527, 0.5538, 0.5156], ["O", 0.8902, 0.4131, 0.5944], ["O", 0.4362, 0.9752, 0.2065], ["O", 0.397, 0.11, 0.6959], ["Al", 0.6111, 0.9256, 0.8719], ["O", 0.3012, 0.344, 0.3384], ["H", 0.86, 0.6086, 0.2485], ["H", 0.3396, 0.3534, 0.2087], ["H", 0.5587, 0.1811, 0.2332], ["H", 0.4411, 0.8942, 0.1962], ["H", 0.3022, 0.4261, 0.8507], ["H", 0.4792, 0.0495, 0.9105], ["H", 0.0234, 0.1333, 0.8803], ["H", 0.7542, 0.6313, 0.8704]]}, "structure_after_r2scan": {"lattice_angstrom": [[11.0, 0.0, 0.0], [-5.5, 9.526, 0.0], [0.0, 0.0, 26.76]], "sites_fractional": [["Mo", 0.1782, 0.7118, 0.0557], ["S", 0.8443, 0.3783, 0.9993], ["S", 0.8469, 0.3821, 0.1161], ["Mo", 0.3455, 0.0467, 0.0571], ["S", 0.012, 0.7128, 0.9981], ["S", 0.0133, 0.7125, 0.1152], ["Mo", 0.1785, 0.2126, 0.0576], ["S", 0.8493, 0.8822, 0.9997], ["S", 0.8459, 0.8792, 0.1153], ["Mo", 0.3452, 0.5466, 0.0575], ["S", 0.0119, 0.2128, 0.9991], ["S", 0.0124, 0.2138, 0.1161], ["Mo", 0.5127, 0.8804, 0.0571], ["S", 0.1787, 0.5445, 0.9984], ["S", 0.1786, 0.5474, 0.1154], ["Mo", 0.5128, 0.3805, 0.0576], ["S", 0.1794, 0.0472, 0.9988], ["S", 0.1795, 0.0461, 0.116], ["Mo", 0.6786, 0.7129, 0.0567], ["S", 0.3454, 0.3796, 0.9993], ["S", 0.3456, 0.3802, 0.1159], ["Mo", 0.8453, 0.0477, 0.0578], ["S", 0.5107, 0.7124, 0.9991], ["S", 0.5128, 0.7137, 0.1156], ["Mo", 0.6785, 0.2138, 0.0589], ["S", 0.3469, 0.8808, 0.9979], ["S", 0.3418, 0.877, 0.1134], ["Mo", 0.8455, 0.547, 0.0568], ["S", 0.5136, 0.2141, 0.9996], ["S", 0.5101, 0.2128, 0.1165], ["Mo", 0.0143, 0.8799, 0.0572], ["S", 0.6782, 0.5461, 0.9984], ["S", 0.6801, 0.5479, 0.1152], ["Mo", 0.0123, 0.3797, 0.0574], ["S", 0.6798, 0.0503, 0.0005], ["S", 0.678, 0.0457, 0.1167], ["N", 0.7029, 0.3199, 0.7964], ["Al", 0.1147, 0.3797, 0.7904], ["O", 0.2121, 0.2996, 0.4382], ["Al", 0.7023, 0.7229, 0.7949], ["O", 0.6034, 0.488, 0.2284], ["O", 0.7223, 0.845, 0.8417], ["O", 0.4507, 0.0642, 0.7973], ["O", 0.1509, 0.0556, 0.3811], ["Al", 0.9873, 0.8433, 0.6143], ["O", 0.7071, 0.7043, 0.5233], ["O", 0.5534, 0.8311, 0.3814], ["O", 0.5682, 0.4461, 0.3246], ["Al", 0.2229, 0.6067, 0.3027], ["Al", 0.507, 0.8017, 0.3166], ["Al", 0.3999, 0.9592, 0.2711], ["O", 0.3524, 0.6737, 0.5374], ["Al", 0.8152, 0.2666, 0.4076], ["Al", 0.4474, 0.5167, 0.3435], ["O", 0.5191, 0.6332, 0.7762], ["O", 0.9898, 0.3249, 0.3821], ["O", 0.2523, 0.9517, 0.2967], ["O", 0.2246, 0.8191, 0.4886], ["O", 0.0653, 0.0007, 0.4708], ["O", 0.3554, 0.7554, 0.6572], ["O", 0.5538, 0.063, 0.8923], ["Al", 0.8477, 0.0266, 0.81], ["Al", 0.0527, 0.1841, 0.7234], ["Al", 0.7474, 0.9432, 0.5951], ["O", 0.5956, 0.2669, 0.6191], ["O", 0.8671, 0.3081, 0.6941], ["O", 0.9577, 0.647, 0.8057], ["O", 0.2118, 0.2142, 0.5408], ["O", 0.7221, 0.0918, 0.6161], ["Al", 0.9893, 0.902, 0.4084], ["O", 0.7637, 0.2419, 0.5279], ["O", 0.6984, 0.5851, 0.8402], ["Al", 0.9874, 0.3863, 0.3172], ["Al", 0.8295, 0.2744, 0.7621], ["O", 0.8319, 0.2522, 0.2967], ["O", 0.2439, 0.5758, 0.4385], ["O", 0.0112, 0.4566, 0.7706], ["N", 0.9609, 0.2016, 0.781], ["O", 0.9681, 0.7493, 0.4455], ["O", 0.8141, 0.5414, 0.377], ["O", 0.5823, 0.7769, 0.5925], ["O", 0.8617, 0.8889, 0.6345], ["O", 0.3677, 0.3269, 0.6297], ["O", 0.8246, 0.887, 0.4333], ["Al", 0.2346, 0.6703, 0.4904], ["Al", 0.5491, 0.5283, 0.7288], ["O", 0.475, 0.5785, 0.6781], ["Al", 0.0906, 0.8527, 0.4948], ["N", 0.1691, 0.3773, 0.7114], ["N", 0.5319, 0.1914, 0.269], ["Al", 0.5019, 0.3363, 0.2623], ["Al", 0.1876, 0.2775, 0.2849], ["Al", 0.0298, 0.773, 0.8551], ["O", 0.1242, 0.6611, 0.6002], ["O", 0.2054, 0.8546, 0.8541], ["O", 0.1263, 0.0799, 0.7213], ["O", 0.5187, 0.3541, 0.7179], ["Al", 0.7483, 0.1111, 0.6812], ["Al", 0.3279, 0.3671, 0.5673], ["Al", 0.8226, 0.137, 0.4996], ["Al", 0.8238, 0.8814, 0.9002], ["Al", 0.2008, 0.7557, 0.6565], ["O", 0.0869, 0.1001, 0.2871], ["N", 0.0516, 0.6077, 0.6909], ["N", 0.0525, 0.5757, 0.3193], ["Al", 0.0913, 0.6619, 0.759], ["O", 0.2509, 0.4574, 0.603], ["Al", 0.8609, 0.8781, 0.5029], ["Al", 0.5305, 0.6922, 0.5295], ["Al", 0.3044, 0.4302, 0.6631], ["O", 0.1404, 0.885, 0.652], ["O", 0.0943, 0.5136, 0.5212], ["Al", 0.1247, 0.9835, 0.3176], ["Al", 0.2115, 0.9904, 0.709], ["O", 0.8256, 0.8875, 0.7607], ["O", 0.3326, 0.3158, 0.2428], ["Al", 0.2742, 0.2308, 0.391], ["Al", 0.1148, 0.1765, 0.4883], ["O", 0.4476, 0.4836, 0.5197], ["Al", 0.6744, 0.9074, 0.4303], ["O", 0.6536, 0.8924, 0.683], ["O", 0.7133, 0.0666, 0.8295], ["O", 0.5609, 0.9848, 0.306], ["O", 0.9088, 0.7826, 0.8924], ["O", 0.1957, 0.8592, 0.7506], ["Al", 0.4238, 0.6722, 0.4138], ["Al", 0.9527, 0.5594, 0.6302], ["Al", 0.4919, 0.4412, 0.4575], ["O", 0.6603, 0.47, 0.448], ["Al", 0.9461, 0.6511, 0.3339], ["Al", 0.5319, 0.1867, 0.7452], ["O", 0.9501, 0.0421, 0.8678], ["Al", 0.6295, 0.3928, 0.3839], ["O", 0.1443, 0.4129, 0.2839], ["Al", 0.2064, 0.5736, 0.5753], ["O", 0.8617, 0.6483, 0.6176], ["N", 0.814, 0.995, 0.5327], ["Al", 0.906, 0.4239, 0.5215], ["O", 0.8472, 0.6504, 0.2774], ["O", 0.2608, 0.6924, 0.7784], ["O", 0.9006, 0.0959, 0.6877], ["Al", 0.7717, 0.5133, 0.7968], ["Al", 0.8216, 0.6573, 0.5525], ["O", 0.4494, 0.8155, 0.8386], ["O", 0.5749, 0.6776, 0.303], ["Al", 0.6663, 0.5988, 0.2783], ["O", 0.7448, 0.0953, 0.4379], ["Al", 0.6572, 0.1712, 0.3099], ["O", 0.0016, 0.2517, 0.4824], ["O", 0.4814, 0.5482, 0.4095], ["O", 0.6547, 0.1279, 0.7308], ["N", 0.9777, 0.8362, 0.5468], ["O", 0.9833, 0.8262, 0.3476], ["Al", 0.8462, 0.5597, 0.4454], ["Al", 0.5079, 0.7513, 0.654], ["Al", 0.821, 0.9152, 0.6963], ["Al", 0.0411, 0.4393, 0.7033], ["O", 0.3579, 0.7636, 0.2771], ["O", 0.6864, 0.8993, 0.9252], ["O", 0.6712, 0.2544, 0.3722], ["Al", 0.6108, 0.1498, 0.8329], ["N", 0.2589, 0.4717, 0.8315], ["O", 0.3503, 0.6121, 0.348], ["Al", 0.3781, 0.6476, 0.808], ["O", 0.5366, 0.7725, 0.4692], ["Al", 0.1069, 0.3874, 0.4349], ["Al", 0.7255, 0.2452, 0.5925], ["Al", 0.3224, 0.873, 0.8058], ["O", 0.4442, 0.2927, 0.4134], ["O", 0.8883, 0.4129, 0.4506], ["Al", 0.4692, 0.2612, 0.6577], ["O", 0.7246, 0.6034, 0.7497], ["O", 0.8523, 0.5483, 0.5158], ["O", 0.8895, 0.4074, 0.5947], ["O", 0.4415, 0.973, 0.207], ["O", 0.3942, 0.1044, 0.696], ["Al", 0.606, 0.9212, 0.8723], ["O", 0.3006, 0.3382, 0.3384], ["H", 0.8612, 0.6049, 0.2489], ["H", 0.3456, 0.3607, 0.2105], ["H", 0.5587, 0.1765, 0.2337], ["H", 0.4423, 0.8897, 0.1968], ["H", 0.2973, 0.4202, 0.8515], ["H", 0.4632, 0.0348, 0.9068], ["H", 0.0187, 0.1318, 0.8808], ["H", 0.7488, 0.6243, 0.8714]]}, "definitions": "The barrier for holes is the channel's valence edge less the insulator's, and that for electrons is the insulator's conduction edge less the channel's. By our own rule, the glass's valence edge passes over one filled level for every 20 anions, which in oxides usually puts it 0.2 to 0.7 eV under the highest, and with nitrogen can put it further. Its conduction edge passes over up to as many empty levels that are spread over fewer than ten atoms.", "run_times": ["r²SCAN and HSE06 on the channel in our DFT code, 2 runs (3 to 12 atoms): 8 to 30 s each on 16 vCPUs (AMD EPYC, Intel Xeon).", "melt, quench and vibrations of the glass with PET-MAD, 6 runs (124 atoms): 1,336 to 3,092 s each on 4 vCPUs (AMD EPYC, Intel Xeon).", "r²SCAN relaxation of the glass in our DFT code, 6 runs (124 atoms): 96 to 401 s each on 16 vCPUs (AMD EPYC, Intel Xeon).", "levels of the glass in our DFT code, once with HSE06 and twice with dielectric-dependent PBE0, 6 runs (124 atoms): 102 to 258 s each on 16 vCPUs (AMD EPYC, Intel Xeon).", "melt and quench of the film with PET-MAD, 16 runs (150 atoms): 2,369 to 3,642 s each on 4 vCPUs (AMD EPYC).", "relaxation of the sheet on the film with PET-MAD and D3, 16 runs (186 atoms): 298 to 950 s each on 4 vCPUs (AMD EPYC, Intel Xeon).", "r²SCAN+rVV10 relaxation of the stack in our DFT code, 16 runs (186 atoms): 62 to 289 s each on 16 vCPUs (AMD EPYC, Intel Xeon)."]}